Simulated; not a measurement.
{"film": "amorphous InGaZnO₄ (cooled at 3 K/ps)", "defect": "one added F", "series": "Added F atoms in amorphous InGaZnO₄ (cooled at 3 K/ps), from site to site", "method": "Plane-wave PAW DFT in our DFT code, at the one k-point (¼, ¼, ¼) and at the film's own fixed lattice. r²SCAN found the structures, with the middle of a smooth cutoff at 330 eV in the searches and then at 540 eV. HSE06, DD-PBE0 and HISS are single points at those structures, at 510 eV. DD-PBE0 has 1/ε∞ = 0.275 of exact exchange, by the film's calculated ε∞, and HISS is a double range-separated hybrid. An even number of electrons was relaxed without spin, and then tested for a lower magnetic state in r²SCAN, but not in the hybrids. \"HSE06, relaxed\" is no single point, but has each structure converged again in HSE06. At each charge DFT relaxed starting structures about the site. Where a first round of those gave a form of the wanted sort, with an even number of electrons, a learned potential proposed more. The lowest form of that sort was taken, which needn't be the lowest in the cell. Where hops were searched, it then settled, step by step, into any lower minimum that it reaches with its charge kept, either over less than 0.2 eV or, if that minimum is no hop away, by a way no higher than its lowest hop. The film wasn't annealed about it. Only the ion F⁻ was searched, between the film's atoms or in the place of an O that it pushes out. The first starts lay within about 3.5 Å of the chosen O, and were followed wherever they relaxed to. A formation energy has the Fermi level at the same method's conduction edge, counts F from ½F₂ at rest, and has Kumagai and Oba's correction for a charge's images. The edges are from a 2×2×2 mesh through Γ. Electrons that spread over more than a quarter of the atoms are the band's, and give no value. Atoms' charges and spins, lengths and harmonic wavenumbers are r²SCAN's, the last with all but the defect's own atoms held. A free energy adds the ideal gases, those atoms' modes and an O₂'s spin states, less the chosen O's three modes for each O of the film that those atoms include or replace, and no other change in the film's vibrations or edges. To see whether the glass itself had relaxed, each of r²SCAN's forms was undone and relaxed, which can miss a gain. A form one hop away wasn't, and may include one. It's the end of a hop that was recorded, and others may end lower. In, Ga and Zn count as bonded to O, F or N within 2.65, 2.35 and 2.5 Å, and to Cl within 0.35 more. Two anions are bonded within 2.1 Å, or 2.3 with Cl. A metal's count of O leaves out an added O₂. Its bond to O is broken or made if it passes that length by 0.15 Å on both sides. Coordinates are in Å from the middle of the defect's anions, or from the O that has most of a lone hole, as are a form's distances to the chosen site and to other forms. The film's change leaves out any atom that is added or taken out, with its bonds.", "film's_making": "The film is modelled by 8 cubic, periodic and stoichiometric cells of 168 atoms, with no surface and no hydrogen of their own. A learned potential cooled each from a melt, at 3 K/ps from 1,900 to 700 K, at no pressure. r²SCAN relaxed the cells to zero pressure, though a cube keeps a shear stress of about 1 GPa, and aged them: it put a vacancy (neutral, and +2) or a proton at each O, or a hydride beside each metal atom, relaxed, undid that and relaxed again, and kept any form that was over 0.04 eV lower with no O–O or metal–metal bond. A wider search can still find lower ones. A sputtered or ALD film isn't made so, and its structure may differ.", "known_errors": "At 30 sites of ten such defects in three compositions, r²SCAN's search was repeated with up to twice the starts and other random shakes. Of their 55 forms, 51 kept their energy within 0.05 eV. The other four differed by 0.3 to 0.5 eV (20 to 35% of r²SCAN's mean gap), two each way, so a search can miss a lower form. In cells four times as large, relaxed again in r²SCAN at the lower cutoff and with no new search, 55 formation energies moved by 0.13 eV, and 39 levels by 0.12 (root mean squares; both about 9% of that gap). Those of charged added O, of two holes and of two trapped electrons moved by up to 0.5. At the same structures, 16 r²SCAN levels differed in VASP by 0.04 eV, and 47 formation energies by 0.08 (root mean squares; 3 and 6% of that gap).", "lab_check": "No energy or level of this defect in an amorphous film was compared with a measurement, so those and their trends with composition are unchecked. In crystals, the enthalpies of making ZnF₂ and GaF₃ from their metals' oxides and F₂, with O₂ given off, were compared with measured ones, at 298 K and with r²SCAN's harmonic modes. HSE06's were 2.5% off (0.05 eV for each F; a root mean square), within our bar of 0.2 eV, r²SCAN's and DD-PBE0's 3%, and HISS's 6%. HSE06's gap of amorphous InGaZnO₄ is 21% under measured ones, and DD-PBE0's and HISS's are 8 to 9% over.", "cell": {"atoms": "In24 Ga24 Zn24 O96", "side_Å": 12.88, "film's_density_g/cm³": 5.88}, "site": "cell 5, site 112, an O that was chosen at random, apart from its cell's others", "cell's_gap_eV": {"r²SCAN": 1.35, "HSE06": 2.49, "DD-PBE0": 3.43, "HISS": 3.4, "HSE06, relaxed": 2.57}, "calculated_static_permittivity_in_the_correction": 12.8, "charges": [{"charge": "−1", "starting_structures": "45", "it_is": "a fluoride ion", "its_anions": [{"atom": "F", "its_metals_(and_how_many_O_each_has)": "Zn at 1.97 Å (4 O), Zn at 2.06 Å (5 O)", "Bader_charge_e": -0.8}], "from_the_chosen_site_Å": 3.04, "film's_change": {"furthest_move": "O by 1.35 Å", "move_over_0.5_Å": "2 O and 1 In", "bonds_broken": "1 Ga–O and 1 Zn–O", "bonds_made": "1 In–O, 2 Ga–O and 1 Zn–O"}, "atoms_within_3.5_Å_xyz": "F 0.00 0.00 0.00; Zn -1.48 -0.77 -1.04; Zn 0.12 -1.64 1.24; Ga -1.24 1.22 1.99; O -0.73 2.57 0.85; O -0.95 -0.55 2.58; O -1.91 -2.01 0.45; O 2.24 -1.14 1.56; O 1.08 -2.75 -0.36; Zn 1.22 2.67 0.72; O -0.58 -0.18 -3.01; O -2.63 0.75 -1.50; O 1.93 2.24 -1.07; O 1.11 1.62 2.50; Zn 1.31 0.00 -3.21; O -3.04 0.84 1.46", "its_own_atoms'_wavenumbers_cm⁻¹": [353, 298, 154], "formation_energy_eV": {"r²SCAN": -3.2, "HSE06": -3.11, "DD-PBE0": -3.54, "HISS": -3.7, "HSE06, relaxed": -3.14}, "of_which_the_images'_correction_in_r²SCAN_eV": 0.09, "to_add_for_a_free_energy_eV": {"against": "1 bar of F₂", "100 °C": 0.32}}], "note_on_the_runs": "A run of rough relaxations has up to four, with the time of all and the steps of the longest.", "run_times": ["rough r²SCAN relaxations of a search, in our DFT code, 13 runs (168 to 169 atoms): 230 to 1,963 s each on 4 vCPUs (AMD EPYC, Intel Xeon).", "relaxations with a learned potential, and not DFT (169 atoms): 8 s on one shared H100.", "r²SCAN relaxation and single point, in our DFT code, 3 runs (168 to 169 atoms): 228 to 491 s each on 8 vCPUs (AMD EPYC, Intel Xeon).", "single points in HSE06, DD-PBE0, HISS, with the search for lower states, in our DFT code (169 atoms): 61 s on one H100.", "HSE06 relaxation and single point, in our DFT code (169 atoms): 29 s on one H100.", "r²SCAN force constants by finite differences, in our DFT code, 2 runs (168 to 169 atoms): 190 to 244 s each on 8 vCPUs (AMD EPYC).", "the molecule F₂ in each method, with its modes, in our DFT code (2 atoms): 213 s on 8 vCPUs (Intel Xeon).", "rough r²SCAN relaxations of a search, in our DFT code (168 atoms): 42 s on 8 vCPUs (Intel Xeon).", "single points in HSE06, DD-PBE0, HISS, with the search for lower states, in our DFT code (168 atoms): 40 s on one H200.", "HSE06 relaxation and single point, in our DFT code (168 atoms): 27 s on one H200.", "single points in r²SCAN, HSE06, DD-PBE0, HISS, with the search for lower states, in our DFT code (168 atoms): 118 s on one H200.", "single points in HSE06, with the search for lower states, in our DFT code (168 atoms): 39 s on one H200."]}